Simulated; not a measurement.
{"formula": "GeAs4Se8", "space_group": "F-43m", "property": "Seebeck coefficient against doping and temperature", "of": {"carriers": "holes"}, "method": {"name": "Boltzmann equation at a constant relaxation time, on r²SCAN's bands with spin–orbit coupling and without rVV10", "program": "The DFT code and BoltzTraP2 26.3.1", "known_error": "In our tests on 18 doped crystals with gaps under 1 eV in r²SCAN, it missed 76 measured coefficients by 24 μV/K in the median, and nine in ten by under 100."}, "notes": ["BoltzTraP2 interpolated the bands from 112 k-points that symmetry leaves distinct, and misses further points near the edges by about 1 meV.", "The undoped values hang on the gap, and the coefficient above all on the assumption that electrons and holes have the same relaxation time. At 300 K they hold only for a perfect crystal, since a real one's defects can outnumber so few carriers. At 300 K the coefficient can be tens of μV/K off, since the sums count no state over 18 kT from the Fermi level.", "Each mass is that of one parabolic band with as many holes and the same conductivity or Seebeck coefficient. Those are of the holes alone, and count the undoped crystal's own among them.", "While one sign of carrier conducts, the coefficient depends on how the relaxation time changes with energy, and not on its length. The second set of values has scattering in proportion to the density of states, which in doped crystals missed measurements by more, nearly always falling short, and sometimes had the wrong sign.", "The highest power factor is sought among the dopings of 10¹⁷ to 10²¹ per cm³ that give the coefficient the carriers' own sign, and leave the Fermi level within 0.5 eV of the gap.", "Doping only moves the Fermi level in the static crystal's bands, which is crude at 10²¹ per cm³. Phonon drag and polarons are left out, and whether the crystal can be so doped or so heated isn't calculated."], "caution": "Some of these results are doubtful; see the notes after them.", "values": {"net_doping_per_cm3": [1e+18, 1e+19, 1e+20, 1e+21], "seebeck_coefficient_microvolt_per_K": {"300 K": [584, 388, 205, 58], "600 K": [275, 473, 286, 108], "900 K": [-135, 160, 324, 145]}, "seebeck_coefficient_with_scattering_by_density_of_states_microvolt_per_K": {"300 K": [501, 306, 134, 24], "600 K": [-294, 364, 221, 65], "900 K": [-311, -237, 229, 103]}, "conductivity_over_relaxation_time_1e18_per_ohm_m_s": {"300 K": [0.047, 0.47, 4.6, 39], "600 K": [0.069, 0.42, 4.1, 34], "900 K": [0.69, 0.67, 3.5, 30]}, "undoped_seebeck_coefficient_microvolt_per_K": {"300 K": -454, "600 K": -233, "900 K": -166}, "undoped_seebeck_coefficient_with_scattering_by_density_of_states_microvolt_per_K": {"300 K": -862, "600 K": -455, "900 K": -312}, "undoped_conductivity_over_relaxation_time_1e18_per_ohm_m_s": {"300 K": 0.00013, "600 K": 0.072, "900 K": 0.72}, "undoped_carriers_of_each_sign_per_cm3": {"300 K": 740000000000000.0, "600 K": 4.5e+17, "900 K": 5.3e+18}, "fermi_level_below_the_valence_band_top_eV": {"300 K": [-0.1, -0.04, 0.03, 0.16], "600 K": [-0.27, -0.15, -0.03, 0.14], "900 K": [-0.33, -0.28, -0.11, 0.11]}, "conductivity_mass_in_electron_masses": {"300 K": [0.6, 0.6, 0.61, 0.71], "600 K": [0.68, 0.68, 0.69, 0.82], "900 K": [0.79, 0.79, 0.8, 0.93]}, "seebeck_mass_in_electron_masses": {"300 K": [2.0, 2.0, 2.2, 2.0], "600 K": [2.1, 2.1, 2.1, 2.0], "900 K": [2.0, 2.0, 2.0, 1.9]}, "highest_power_factor_over_relaxation_time_1e10_W_per_m_K2_s": {"300 K": 23, "600 K": 47, "900 K": 66}, "doping_at_that_power_factor_per_cm3": {"300 K": 3e+20, "600 K": 4e+20, "900 K": 7e+20}, "seebeck_coefficient_at_that_power_factor_microvolt_per_K": {"300 K": 135, "600 K": 166, "900 K": 174}, "gap_of_these_bands_eV": 0.54}, "structure": {"cell": {"a": 10.975}, "sites": [["Ge", "4a", 0, 0, 0], ["As", "16e", 0.3858, 0.3858, 0.3858], ["Se", "16e", 0.1243, 0.1243, 0.1243], ["Se", "16e", 0.6191, 0.6191, 0.6191]], "relaxed_in": "r²SCAN+rVV10", "starting_structure": "a calculated one from the Open Quantum Materials Database"}, "ground_state": {"method": "r²SCAN+rVV10", "program": "dft", "energy_above_hull_meV_per_atom": 47, "magnetic_order": "none"}, "notes_on_the_results": {"notes": ["The undoped crystal's own electrons and holes change the coefficient by 10 μV/K or more up to 10¹⁸ per cm³ at 600 K and up to 10¹⁹ at 900 K, and the second set's often at heavier doping and lower temperature too. Those values, of which some even have their sign reversed, hang on the gap, and on giving electrons and holes the same relaxation time. r²SCAN usually makes a gap too narrow. HSE06 gives these bands a gap of 0.85 eV.", "The bands have a gap of 0.54 eV, against a gap of 0.57 eV without spin–orbit coupling.", "Within 0.3 eV of their top, the valence bands have maxima at X (3 valleys) and at X (3 valleys, 0.05 eV lower). Valleys with a barrier of under 15 meV between them count as one.", "The remaining notes are on the crystal's structure and ground state.", "At its size, the gap in r²SCAN+rVV10 is typically 20 to 40% too narrow, by our tests, and can be under half the real one."]}, "run_times": {"this_property": ["r²SCAN single point, 2 runs (13 atoms): 10 s (3×3×3 k-mesh) and 18 s (5×5×5 k-mesh) on 4 vCPUs (Intel Xeon).", "r²SCAN single point with band energies, 2 runs (13 atoms, 4×4×4 k-mesh): 14 s (bands at 34 k-points) and 15 s (bands at 21 k-points) on 4 vCPUs.", "r²SCAN+SOC single point with band energies, 3 runs (13 atoms, 4×4×4 k-mesh): from 55 s (bands at 8 k-points) to 2.5 min (bands at 71 k-points) on 4 vCPUs, summing to 4.5 min.", "r²SCAN+SOC single point with band energies (13 atoms, 4×4×4 k-mesh, bands at 59 k-points): 72 s on 16 vCPUs (AMD EPYC).", "BoltzTraP2, band interpolation and Boltzmann transport (13 atoms, 14 bands, 112 irreducible k-points): 7 s on 4 vCPUs (AMD EPYC).", "BoltzTraP2, band interpolation and search for valleys (13 atoms, 14 bands, 112 irreducible k-points): 6 s on 4 vCPUs (AMD EPYC).", "Together these used 42 vCPU-minutes."]}}